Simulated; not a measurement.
{"formula": "Sr2CaSnO", "space_group": "P4/mmm", "property": "orbital make-up of the electronic states", "method": {"name": "r²SCAN+rVV10, with Löwdin's projections of the states", "program": "our DFT code", "known_error": "In our tests on 61 crystals, our DFT code and VASP agreed within 0.05 eV on a centre and 1 point on a share nine times in ten, but another choice of orbitals often changes a share by 10 to 60% of itself, and typically moves a centre by 0.1 eV, or by 0.3 for an early metal's d and 0.7 for a metal's p."}, "notes": ["Our DFT code projects the states on free atoms' orbitals, made orthogonal by Löwdin's method, and our own script averages over energy, so counts and shares are approximate.", "A shell's centre is the mean energy of the middle 80% of its filled states, over all its element's atoms, and its marks are the means around their 10% and 90% points. Its count includes its share of the bonds, so a formally empty shell has one too.", "What a shell has below the lowest energy that is counted, as in the 2s bands of N, O and F, is left out, so its count can be short.", "Energies are from the Fermi level, and states are counted down to −12 eV, or −17 for Sn 5s. A shell may have gaps between its marks, so its centre is a mean and needn't be a level. Weight in a distant band can pull a mark far out, and the centre too.", "Densities of states are of both spins, and are converged to about 5%, except beside narrow peaks and in dips. Those at the Fermi level are averaged over about 0.1 eV, so beside a steep edge they take in its tail.", "The rest of the states lies in shells that aren't named, such as most elements' outer s, or in no orbital, as between the atoms. Most metals' empty p shells aren't projected on, so their neighbours' counts and shares take in part of that weight.", "The empty d shells of Sr and Ca are projected on for the shares, and not for the counts.", "The d shells of Sr and Ca are wide enough to take in part of the neighbours' states, so their weight at the Fermi level can be too high.", "These states are calculated without spin–orbit coupling, which would split Sn 5p."], "caution": "The crystal's structure or ground state is in some doubt; see the notes after the results.", "structure": {"cell": {"a": 5.086, "c": 4.895}, "sites": [["Sr", "2e", 0, 0.5, 0.5], ["Ca", "1a", 0, 0, 0], ["Sn", "1c", 0.5, 0.5, 0], ["O", "1b", 0, 0, 0.5]], "relaxed_in": "r²SCAN+rVV10", "starting_structure": "a calculated one from the Alexandria database"}, "values": {"filled_shells": {"Sn 5s": {"electrons_per_atom": 1.7, "centre_eV": -7.06, "lower_mark_eV": -7.4, "upper_mark_eV": -6.3}, "Sn 5p": {"electrons_per_atom": 4.5, "centre_eV": -1.65, "lower_mark_eV": -2.5, "upper_mark_eV": -1.0}, "O 2p": {"electrons_per_atom": 5.4, "centre_eV": -4.74, "lower_mark_eV": -5.3, "upper_mark_eV": -4.1}}, "states_at_the_fermi_level_per_eV_per_atom": 0.007, "mean_states_per_eV_per_atom_in_ranges_from_the_fermi_level": {"−1.5 to 0 eV": 0.35, "−0.3 to 0 eV": 0.009, "0 to 0.3 eV": 0.022, "0 to 1.5 eV": 0.36}, "shares_at_the_fermi_level_percent": {"Sr 4d": 40, "Sn 5p": 30, "Ca 3d": 22, "the rest": 7}, "states_at_the_fermi_level_per_eV_per_atom_of_its_element": {"Sr 4d": 0.007, "Ca 3d": 0.007, "Sn 5s": 0.0, "Sn 5p": 0.01, "O 2p": 0.0}}, "ground_state": {"method": "r²SCAN+rVV10", "program": "our DFT code", "energy_above_hull_meV_per_atom": 23, "magnetic_order": "none"}, "notes_on_the_results": {"notes": ["Within 1.5 eV of the Fermi level the density of states, per eV and atom and averaged over about 0.1 eV, is highest (1.05) at +1.45 eV. Within 1.5 eV of the Fermi level it is lowest (0.004) at −0.05 eV.", "The remaining notes are on the crystal's structure and ground state.", "The ground state's bands, in r²SCAN+rVV10, touch or overlap only slightly, and that functional can close a real gap."]}, "run_times": {"this_property": ["Our DFT code, r²SCAN+rVV10 single point with density of states, 2 runs (5 atoms, 6×6×6 k-mesh, 2,366-point k-mesh for the density of states): 23 to 25 s each on 4 vCPUs (AMD EPYC).", "Of these, the runs added for the analysis of the shells (methods run: r²SCAN+rVV10) used 1.7 vCPU-minutes.", "Of these, the runs added for the analysis of the Fermi level (methods run: r²SCAN+rVV10) used 92 vCPU-seconds.", "A calculation may also rest on runs that weren't added for it."]}}